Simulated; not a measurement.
{"material": "GaN with Sc on 16.7% of the cation sites, with the dopants in quasi-random arrangement 3, stress-free", "series": ["GaN with 8 Sc on cation sites, in a cell of 48 formula units, stress-free: the dopants' arrangement changes", "GaN with n Sc on cation sites, in a cell of 48 formula units, with the dopants in quasi-random arrangement 3, stress-free: the number n changes"], "method": "Plane-wave PAW DFT in our DFT code, with static nuclei, in a neutral periodic cell of 48 formula units, Ga40Sc8N48. Structures were searched with the learned potential PET-MAD, which also proposed the steps, and relaxed on r²SCAN+rVV10's forces at the k-point (¼, ¼, ¼). Values in r²SCAN, PBEsol and LDA are each relaxed again in that functional, on its own lattice, and HSE06's are single points on the r²SCAN+rVV10 structures. Energies, gaps and charges are taken on four k-points that include Γ, after a search for lower electronic states, which also tries spin in the main method, and in the others if the gap is narrow. A gap is between the last filled and the first empty level there, a defect's included. The smooth cutoff is centred at 570 eV, or 510 eV in HSE06. The cell's size and c/a are free, and it keeps its hexagonal or cubic shape. The cations are in one fixed quasi-random arrangement. Coordinations are Hoppe's effective ones, with their weighted bond lengths. The layered structure is the wurtzite's own cell, relaxed with each column's mean buckling held at zero, so it needn't be a minimum. Rock salt and zinc blende have a quasi-random arrangement of their own. Two cells' levels are lined up by the mean electrostatic potential at their N atoms. There is no vibrational, surface or interface energy.", "known_errors": ["The checks against measurements give mean differences, for r²SCAN+rVV10 unless another method is named. Our marks were set beforehand. A value's is in brackets, and changes between compositions or stresses have to be within 50% of their size, with 80% going the right way.", "The lattice constant a, against AlScN and GaScN films: 0.8% off on 13 values (mark 1%); the changes are 31% off; 9 of 9 go the right way. This met our marks.", "The ratio c/a, against AlScN, AlBN, GaScN and ZnMgO films: 0.9% off on 20 values (mark 1.5%); the changes are 33% off; 12 of 12 go the right way. This met our marks.", "The HSE06 gap, against AlScN, AlBN, AlYN and ZnMgO films: 12% off on 13 values (mark 10%); the changes are 39% off; 7 of 8 go the right way. This missed our marks.", "The dopant's share past which rock salt is lower than wurtzite, against where it first appears in films: 33% off on 4 values (mark 25%). This missed our marks. It's 49% against 35 to 40% in AlScN, 37% against 58% in ZnMgO, and 19% against 30% in AlCrN.", "Other dopants weren't checked, nor the effects of vacancies or strain.", "VASP's r²SCAN+rVV10 differs by 1% on 7 energies (of 339 meV per formula unit on average).", "In undoped crystals, on 33 energies (of 350 meV per formula unit on average), the differences from the RPA are 3% for r²SCAN+rVV10, 5% for r²SCAN, 9% for PBEsol, 6% for LDA and 4% for HSE06.", "A doped cell's stress-free phases are searched twice, the second time harder. So a lower form may remain.", "Another quasi-random arrangement of the dopants changed 36 energies between phases by 5% on average, and 27 meV per formula unit at most."], "energy_over_the_wurtzite_phase_meV_per_formula_unit": {"layered hexagonal (held flat)": {"r²SCAN+rVV10": 339.5, "r²SCAN": 349.0, "PBEsol": 319.4, "LDA": 328.0, "HSE06": 345.6, "methods_agree_on_the_sign": "yes"}, "rock salt": {"r²SCAN+rVV10": 593.8, "r²SCAN": 650.1, "PBEsol": 566.0, "LDA": 569.6, "HSE06": 659.4, "methods_agree_on_the_sign": "yes"}, "zinc blende": {"r²SCAN+rVV10": 29.3, "r²SCAN": 29.5, "PBEsol": 26.0, "LDA": 25.3, "HSE06": 34.7, "methods_agree_on_the_sign": "yes"}}, "lowest_of_these": {"r²SCAN+rVV10": "wurtzite", "r²SCAN": "wurtzite", "PBEsol": "wurtzite", "LDA": "wurtzite", "HSE06": "wurtzite"}, "changes": {"from": "GaN with Sc on 16.7% of the cation sites, stress-free", "the wurtzite phase's own energy, in meV per formula unit": {"r²SCAN+rVV10": 3.1, "r²SCAN": 3.0, "PBEsol": 2.2, "LDA": 2.3, "HSE06": 3.0, "methods_agree_on_the_sign": "yes"}, "the layered hexagonal (held flat) phase's energy over the wurtzite phase's, in meV per formula unit": {"r²SCAN+rVV10": 3.6, "r²SCAN": 3.7, "PBEsol": 4.1, "LDA": 4.5, "HSE06": 3.6, "methods_agree_on_the_sign": "yes"}, "the rock salt phase's energy over the wurtzite phase's, in meV per formula unit": {"r²SCAN+rVV10": -6.0, "r²SCAN": -6.0, "PBEsol": -5.5, "LDA": -5.7, "HSE06": -5.7, "methods_agree_on_the_sign": "yes"}, "the zinc blende phase's energy over the wurtzite phase's, in meV per formula unit": {"r²SCAN+rVV10": -5.0, "r²SCAN": -4.9, "PBEsol": -4.2, "LDA": -4.3, "HSE06": -4.8, "methods_agree_on_the_sign": "yes"}, "the wurtzite phase's gap, in eV": {"r²SCAN+rVV10": -0.01, "r²SCAN": -0.02, "PBEsol": -0.02, "LDA": -0.02, "HSE06": -0.01, "methods_agree_on_the_sign": "too close to tell"}, "the wurtzite phase's last filled and first empty levels, in eV": {"HSE06": [-0.01, -0.03]}}, "phases": {"wurtzite": {"search": "PET-MAD relaxed 51 starts, of which 51 kept this phase, and r²SCAN+rVV10 refined 2.", "r²SCAN+rVV10": {"a_A": 3.234, "c_A": 5.202, "c_over_a": 1.609, "mean_u": 0.38, "least_and_most_buckling_of_a_column_A": [0.49, 0.66], "volume_per_cation_site_A3": 23.55, "by_element": {"Ga": {"coordination": 4.0, "bond_A": 1.953, "bader_charge_e": 1.65}, "Sc": {"coordination": 4.0, "bond_A": 2.065, "bader_charge_e": 1.89}, "N": {"coordination": 3.9, "bond_A": 1.967, "bader_charge_e": -1.69}}}, "r²SCAN": {"a_A": 3.241, "c_A": 5.214}, "PBEsol": {"a_A": 3.237, "c_A": 5.209}, "LDA": {"a_A": 3.207, "c_A": 5.163}, "gap_eV": {"r²SCAN+rVV10": 2.7, "r²SCAN": 2.69, "PBEsol": 2.24, "LDA": 2.47, "HSE06": 3.55}}, "layered hexagonal (held flat)": {"r²SCAN+rVV10": {"a_A": 3.38, "c_A": 4.598, "c_over_a": 1.36, "mean_u": 0.5, "least_and_most_buckling_of_a_column_A": [0.0, 0.0], "volume_per_cation_site_A3": 22.74, "by_element": {"Ga": {"coordination": 3.8, "bond_A": 1.973, "bader_charge_e": 1.69}, "Sc": {"coordination": 4.5, "bond_A": 2.106, "bader_charge_e": 1.9}, "N": {"coordination": 3.9, "bond_A": 1.992, "bader_charge_e": -1.73}}}, "r²SCAN": {"a_A": 3.382, "c_A": 4.63}, "PBEsol": {"a_A": 3.384, "c_A": 4.604}, "LDA": {"a_A": 3.355, "c_A": 4.556}, "gap_eV": {"r²SCAN+rVV10": 2.01, "r²SCAN": 1.98, "PBEsol": 1.54, "LDA": 1.79, "HSE06": 2.8}, "last_filled_and_first_empty_levels'_shifts_from_the_wurtzite_phase_eV": {"HSE06": [0.75, 0.0]}}, "rock salt": {"search": "PET-MAD relaxed 51 starts, of which 51 kept this phase, and r²SCAN+rVV10 refined 2.", "r²SCAN+rVV10": {"a_A": 4.264, "volume_per_cation_site_A3": 19.38, "by_element": {"Ga": {"coordination": 5.9, "bond_A": 2.117, "bader_charge_e": 1.73}, "Sc": {"coordination": 6.0, "bond_A": 2.188, "bader_charge_e": 1.93}, "N": {"coordination": 5.9, "bond_A": 2.127, "bader_charge_e": -1.76}}}, "r²SCAN": {"a_A": 4.272}, "PBEsol": {"a_A": 4.269}, "LDA": {"a_A": 4.231}, "gap_eV": {"r²SCAN+rVV10": 2.01, "r²SCAN": 1.98, "PBEsol": 1.43, "LDA": 1.48, "HSE06": 2.74}, "last_filled_and_first_empty_levels'_shifts_from_the_wurtzite_phase_eV": {"HSE06": [0.53, -0.27]}}, "zinc blende": {"search": "PET-MAD relaxed 51 starts, of which 51 kept this phase, and r²SCAN+rVV10 refined 2.", "r²SCAN+rVV10": {"a_A": 4.552, "volume_per_cation_site_A3": 23.58, "by_element": {"Ga": {"coordination": 4.0, "bond_A": 1.953, "bader_charge_e": 1.64}, "Sc": {"coordination": 4.0, "bond_A": 2.066, "bader_charge_e": 1.88}, "N": {"coordination": 3.9, "bond_A": 1.967, "bader_charge_e": -1.68}}}, "r²SCAN": {"a_A": 4.561}, "PBEsol": {"a_A": 4.556}, "LDA": {"a_A": 4.515}, "gap_eV": {"r²SCAN+rVV10": 2.63, "r²SCAN": 2.63, "PBEsol": 2.18, "LDA": 2.4, "HSE06": 3.47}, "last_filled_and_first_empty_levels'_shifts_from_the_wurtzite_phase_eV": {"HSE06": [-0.04, -0.12]}}}, "r²SCAN+rVV10_structure_of_the_wurtzite_phase": {"cell_A": [[9.701, 0.0, 0.0], [0.0, 11.202, 0.0], [0.0, 0.0, 10.403]], "fractional_positions": {"Ga": "0.9989 0.9999 0.9986; 0.1637 0.2489 0.0005; 0.9984 0.1661 0.2503; 0.1655 0.4124 0.2502; 0.9987 0.9988 0.5019; 0.1646 0.2524 0.5000; 0.0007 0.1659 0.7503; 0.1654 0.4148 0.7502; 0.0037 0.5006 0.9985; 0.1617 0.7483 0.9969; 0.9998 0.6655 0.2510; 0.9999 0.4997 0.5028; 0.1623 0.7479 0.5044; 0.9995 0.6658 0.7504; 0.1664 0.9173 0.7541; 0.3330 0.0058 0.0009; 0.4976 0.2558 0.9984; 0.3334 0.1741 0.2482; 0.4972 0.4174 0.2498; 0.5006 0.2549 0.5026; 0.3322 0.1690 0.7526; 0.4994 0.4176 0.7500; 0.3286 0.4935 0.9989; 0.5045 0.9182 0.2510; 0.3302 0.4968 0.5020; 0.3291 0.6632 0.7523; 0.4974 0.9187 0.7517; 0.8369 0.2524 0.9971; 0.6715 0.0021 0.5054; 0.8361 0.2498 0.5056; 0.6666 0.1708 0.7497; 0.8345 0.4171 0.7517; 0.6664 0.4990 0.9978; 0.8395 0.7462 0.0007; 0.6683 0.6676 0.2496; 0.8323 0.9132 0.2517; 0.6701 0.4976 0.5022; 0.8369 0.7484 0.4991; 0.6718 0.6645 0.7512; 0.8373 0.9134 0.7486", "Sc": "0.1631 0.9192 0.2429; 0.3326 0.0056 0.4977; 0.5002 0.7477 0.9926; 0.3285 0.6608 0.2472; 0.5037 0.7474 0.5012; 0.6712 0.0017 0.9918; 0.6665 0.1653 0.2507; 0.8336 0.4209 0.2472", "N": "0.9870 0.0046 0.1854; 0.1629 0.2474 0.1888; 0.0000 0.1652 0.4402; 0.1635 0.4164 0.4394; 0.0009 0.0000 0.6902; 0.1658 0.2495 0.6886; 0.9999 0.1651 0.9376; 0.1639 0.4123 0.9374; 0.0102 0.5037 0.1857; 0.1567 0.7473 0.1823; 0.0001 0.6643 0.4400; 0.1589 0.9115 0.4421; 0.0007 0.4999 0.6908; 0.1655 0.7506 0.6934; 0.0007 0.6640 0.9368; 0.1674 0.9179 0.9445; 0.3436 0.0081 0.1905; 0.4949 0.2560 0.1852; 0.3335 0.1812 0.4357; 0.5011 0.4198 0.4399; 0.3316 0.0021 0.6970; 0.4985 0.2513 0.6906; 0.3315 0.1708 0.9402; 0.4984 0.4200 0.9367; 0.3299 0.4867 0.1855; 0.5042 0.7532 0.1955; 0.3244 0.6619 0.4464; 0.5099 0.9220 0.4393; 0.3317 0.4978 0.6901; 0.5001 0.7483 0.7043; 0.3215 0.6583 0.9407; 0.4913 0.9228 0.9369; 0.6698 0.9917 0.1898; 0.8402 0.2490 0.1836; 0.6683 0.1690 0.4514; 0.8355 0.4141 0.4474; 0.6684 0.0003 0.6961; 0.8356 0.2505 0.6932; 0.6662 0.1800 0.9376; 0.8359 0.4183 0.9413; 0.6551 0.5053 0.1846; 0.8353 0.7475 0.1897; 0.6788 0.6598 0.4371; 0.8338 0.9158 0.4416; 0.6671 0.4988 0.6905; 0.8348 0.7486 0.6868; 0.6796 0.6617 0.9368; 0.8448 0.9081 0.9343"}}, "run_times": ["one phase's search with PET-MAD, and its r²SCAN+rVV10 relaxations in our DFT code, 6 runs (96 atoms): 80 to 265 s each on 8 vCPUs (AMD EPYC, Intel Xeon).", "one route's r²SCAN+rVV10 relaxations and elastic bands in our DFT code, with starts and steps from PET-MAD (96 atoms): 2,195 s on 8 vCPUs (Intel Xeon).", "r²SCAN+rVV10 single points in our DFT code, with a search for lower electronic states and Bader charges (96 atoms): 1,169 s on 8 vCPUs (Intel Xeon).", "the phases, bands and saddle relaxed again in r²SCAN, in our DFT code, with steps from PET-MAD (96 atoms): 958 s on 8 vCPUs (Intel Xeon).", "r²SCAN single points in our DFT code, with a search for lower electronic states (96 atoms): 468 s on 8 vCPUs (Intel Xeon).", "the phases, bands and saddle relaxed again in PBEsol, in our DFT code, with steps from PET-MAD (96 atoms): 704 s on 8 vCPUs (Intel Xeon).", "PBEsol single points in our DFT code, with a search for lower electronic states (96 atoms): 230 s on 8 vCPUs (Intel Xeon).", "the phases, bands and saddle relaxed again in LDA, in our DFT code, with steps from PET-MAD (96 atoms): 498 s on 8 vCPUs (Intel Xeon).", "LDA single points in our DFT code, with a search for lower electronic states (96 atoms): 100 s on 8 vCPUs (Intel Xeon).", "HSE06 single points in our DFT code, with a search for lower electronic states (96 atoms): 42 s on one H100."]}